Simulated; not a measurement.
{"formula": "VCr2Ga", "space_group": "Ama2", "property": "surface energy and work function", "of": {"face": "(1 0 0)", "terminations": ["Cr, with VCrGa at 1.21 Å beneath it as cut", "VCrGa, with Cr at 1.21 Å beneath it as cut"]}, "method": {"name": "r²SCAN on a slab", "program": "dft", "known_error": "In our r²SCAN tests on four faces of Fe and Ni, work functions were 0.25 to 1.0 eV too low, and Fe's mean surface energy matched measurement; other magnets' are untested."}, "notes": ["The slab was started in the crystal's magnetic order, and no other was tried at the face.", "The surface stress is rough: in our test on one face of a metal, it went from 0.8 to 1.9 N/m with the mesh and the thickness.", "The moments are sizes, for each element's outermost atoms, however deep those lie. Each is within a sphere whose radius is about 0.4 of its atom's shortest bond, so a change in that bond at the face changes the value by that alone.", "The cut breaks 17.2 Cr–Cr (2.42 to 3.07 Å), 17.2 Cr–Ga (2.65 to 2.73 Å), 17.2 V–Cr (2.91 to 2.95 Å), 8.6 V–Ga (2.68 Å) and 4.3 V–V (2.95 Å) bonds per nm², for the two new faces together.", "The slab's two sides differ, so its energy and stress are their means, and any pair of numbers is in the order of the terminations.", "The slab is bare and stoichiometric. A learned potential (PET-OMat) chose its cut and starting positions, from which r²SCAN relaxed it, with its middle held. A reconstruction may have been missed, and no other thickness was tried.", "The remaining notes are on the crystal's structure and ground state.", "r²SCAN puts the magnetic metals Cr, Fe and Co too low in energy beside many of their compounds, so one that has been made can seem unstable, most of all where that element is among its competing phases.", "r²SCAN can give a metal moments that are too large, or that the real one lacks, and can choose the wrong order.", "r²SCAN's large moments on Cr made several metals' volumes over 5% too large in our tests."], "caution": "The crystal's structure or ground state is in some doubt; see the notes after the results.", "values": {"mean_surface_energy_J_per_m2": 2.04, "work_function_eV": [3.67, 4.65], "mean_tensile_surface_stress_averaged_over_directions_N_per_m": 0.8, "outer_atoms_move_out_from_slab_middle_A": [{"Cr": 0.01}, {"Cr": -0.15, "V": -0.16, "Ga": 0.09}], "moment_within_spheres_of_topmost_atoms_μB": [{"Cr": 3.53, "V": 1.9}, {"Cr": 2.81, "V": 1.81}], "their_moment_within_spheres_in_the_crystal_μB": [{"Cr": 2.75, "V": 1.79}, {"Cr": 2.56, "V": 1.79}]}, "structure": {"cell": {"a": 4.832, "b": 6.831, "c": 6.81}, "sites": [["V", "4b", 0.25, 0.1248, 0], ["Cr", "4a", 0, 0, 0.3772], ["Cr", "4b", 0.25, 0.3699, 0.2592], ["Ga", "4b", 0.25, 0.2459, 0.6293]], "relaxed_in": "r²SCAN", "starting_structure": "a calculated one from the Open Quantum Materials Database", "slab": {"atoms": 24, "thickness_A": 14.5, "surface_cell": {"a": 4.82, "b": 4.82, "gamma": 89.8}}}, "ground_state": {"method": "r²SCAN", "program": "dft", "energy_above_hull_meV_per_atom": 59, "magnetic_order": "ferrimagnetic", "kind_of_order_is_decided_in_this_method": false}, "notes_on_the_results": {"notes": ["Another cut of this face gives 2.0 J/m².", "Another cut of this face gives 2.01 J/m².", "The remaining notes are on the crystal's structure and ground state.", "Another structure of this formula, one built by analogy with a form of Mn₂VGa, in space group Fm-3m, lies 43 meV per atom below the crystal.", "The magnetic order is undecided, since the lowest states are too close to rank with confidence.", "In its magnetic order, a distortion strains the crystal by up to 0.6% and shifts atoms by up to 0.06 Å, which is averaged out in the structure that is given."]}, "run_times": {"this_property": ["The learned potential PET-OMat, first guess at the structure, which DFT may not use (8 atoms): 12 s on 4 vCPUs (AMD EPYC).", "The learned potential PET-OMat, screening and relaxations of candidate slabs, 3 runs (at most 96 atoms): from 59 s (1 face) to 4.3 min (15 faces) on 16 vCPUs (AMD EPYC), summing to 6.3 min.", "r²SCAN relaxation in a fixed cell, 8 runs (spin-polarised, cell with vacuum): from 3.1 min (24 atoms, 64 k-points, 6 steps) to 9.8 min (48 atoms, 36 k-points, 8 steps) on 16 vCPUs (AMD EPYC), summing to 43 min.", "r²SCAN single point, 14 runs (spin-polarised): from 58 s (8 atoms, 2,016 k-points) to 9.4 min (32 atoms, 96 k-points, cell with vacuum) on 16 vCPUs, summing to 55 min.", "Together these used 28 vCPU-hours.", "These runs were for 8 cuts of its faces together."]}}